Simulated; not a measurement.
{"formula": "SrNiO3", "space_group": "P6_3mc", "property": "electric field gradients and quadrupole couplings", "method": {"name": "r²SCAN+U (U = 2.4 eV on Ni)", "program": "our DFT code", "known_error": "In our tests on 74 crystals, none a known magnet or with a U, 83 quadrupole couplings lay typically 10% from the measured ones, but small ones can be far off, and in four salts with nearly degenerate d orbitals Fe's Mössbauer splittings were mostly 1.6 to 3 times too large."}, "notes": ["The gradients are for atoms at rest. Vzz is the tensor's principal value of largest size. A coupling is the size of eQVzz/h, for the isotope's tabulated quadrupole moment Q (Stone, IAEA, INDC(NDS)-0833, 2021).", "The gradient at Ni is less sure than the known error says. In our repeats of gradients over 0.3 × 10²¹ V/m² that passed our other checks, our DFT code's and VASP's sizes differed by over a quarter at 17 of 48 sites of Ni and 12 of 44 of Ir, against 4% of all others.", "The remaining notes are on the crystal's structure and ground state.", "In a compound of low-spin Fe, Co or Ni without moments, the gap in r²SCAN+U can be too wide as well as too narrow."], "caution": "The crystal's structure or ground state is in some doubt; see the notes after the results.", "values": {"sites": {"Sr": {"Vzz_1e21_V_per_m2": 6.85, "asymmetry": 0.0, "isotope": "87Sr", "quadrupole_coupling_size_MHz": 50.5, "highest_NQR_line_MHz": 8.42}, "Ni": {"Vzz_1e21_V_per_m2": 1.62, "asymmetry": 0.0, "isotope": "61Ni", "quadrupole_coupling_size_MHz": 6.36, "highest_NQR_line_MHz": 3.18}, "O": {"Vzz_1e21_V_per_m2": -12.9, "asymmetry": 0.1, "Vzz_axis": "at right angles to c", "isotope": "17O", "quadrupole_coupling_size_MHz": 7.99, "highest_NQR_line_MHz": 2.39}}}, "structure": {"cell": {"a": 5.386, "c": 4.765}, "sites": [["Sr", "2b", "1/3", "2/3", 0], ["Ni", "2a", 0, 0, 0.1888], ["O", "6c", 0.1532, 0.8468, 0.4371]], "relaxed_in": "r²SCAN+U (U = 2.4 eV on Ni)", "starting_structure": "a calculated one from the Alexandria database"}, "ground_state": {"method": "r²SCAN+U", "program": "our DFT code", "energy_above_hull_meV_per_atom": 16, "magnetic_order": "none"}, "notes_on_the_results": {"notes": ["Among the atoms of O, Vzz lies along 3 different directions.", "By Löwdin's projections, O's p orbital along the axis of Vzz holds 1.84 electrons, and the two across it 1.53 each on average. These counts move charge from anions to cations, so they compare only between sites with like neighbours, and to about 0.03 electron. In our tests such counts followed large changes of a gradient, but not always those of about 10%.", "The remaining notes are on the crystal's structure and ground state.", "The crystal lies 16 meV per atom above another structure of this formula, one from our own calculations in space group Pnma."]}, "run_times": {"this_property": ["Our DFT code, r²SCAN+U single point with electric field gradients (10 atoms, 392 k-points): 15 s on 4 vCPUs (AMD EPYC).", "Our DFT code, r²SCAN+U single point (10 atoms, 392 k-points): 15 s on 4 vCPUs (AMD EPYC).", "Together these used 2.0 vCPU-minutes."]}}